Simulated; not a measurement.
{"formula": "Ti3Ir", "space_group": "Pm-3n", "property": "relaxed structure and ground state", "method": {"name": "B3LYP", "program": "dft", "in_general": "The crystal is relaxed with density functional theory in a plane-wave PAW code, using B3LYP, a hybrid functional that was fitted to molecules, with a fifth of exact exchange, with spin. DFT starts from a learned potential's guess (PET-MAD or PET-OMat) where that lies near the starting structure, and from the starting structure too where the guess goes far. A few collinear magnetic orders are tried wherever a moment survives, and the relaxation keeps the starting symmetry unless such an order lowers it. All this is at 0 K, for perfectly ordered crystals, without zero-point energy, spin–orbit coupling, a Hubbard U or long-range dispersion forces. Here r²SCAN relaxes each crystal first and searches its magnetic orders. B3LYP then relaxes it again on a coarser k-mesh, and its energy is corrected to the usual mesh by the change that r²SCAN shows between the two. In HSE06, where we tested it, that leaves an error of about 2 meV per atom in an insulator, and up to 20 in a metal. Where both functionals give a crystal no moments and a gap of over 0.15 eV, and r²SCAN shows that the coarser mesh displaces its structure, that is corrected in the same way."}, "notes": ["B3LYP began from r²SCAN's result, and ran on a coarser k-mesh. Its energy is corrected to the usual mesh by the change that r²SCAN shows between the two, which in a metal leaves it uncertain by 5 to 20 meV per atom."], "caution": "Some of these results are doubtful; see the notes after them.", "values": {"volume_Å3_per_atom": 15.96, "density_g_per_cm3": 8.74, "band_gap_eV": 0.0, "magnetic_order": "ferromagnetic", "net_spin_moment_μB_per_formula_unit": 1.5, "largest_atomic_spin_moment_μB": 0.37}, "structure": {"cell": {"a": 5.035}, "sites": [["Ti", "6c", 0.25, 0, 0.5], ["Ir", "2a", 0, 0, 0]], "relaxed_in": "B3LYP", "starting_structure": "a measured one from the Crystallography Open Database", "before_relaxation": {"space_group": "Pm-3n", "cell": {"a": 5.009}, "sites": [["Ti", "6c", 0.25, 0, 0.5], ["Ir", "2a", 0, 0, 0]]}}, "measured": ["Measured at an unlisted temperature: a = 5.009 Å (Eremenko et al., Soviet Powder Metallurgy and Metal Ceramics 5, 487, 1966; COD 1537950). The relaxed volume is 1.6% larger."], "notes_on_the_results": {"notes": ["Relaxed Ti₃Ir: space group Pm-3n, 8 atoms in the primitive cell, 15.96 Å³ per atom, 8.74 g/cm³", "Neighbours: Ti has 10 Ti (2 at 2.52 and 8 at 3.08 Å) and 4 Ir at 2.81 Å. Ir has 12 Ti at 2.81 Å [icosahedron].", "Formation energy: −0.679 eV per atom, from hcp Ti (space group P6_3/mmc) and fcc Ir (space group Fm-3m).", "Magnetism: ferromagnetic, with a net moment of 1.50 μB per formula unit (μ₀M = 0.274 T). The moments within atomic spheres, whose radii are about 0.4 of each atom's shortest bond and so grow with it, are Ti 0.37, Ir −0.04 μB. r²SCAN searched the magnetic orders from 11 collinear starts, and its best with opposed spins was then relaxed in B3LYP too. In B3LYP that lies 0.6 meV per Ti above parallel spins, give or take 27 on these k-meshes, which is too little to rank them. In r²SCAN itself, the best order with opposed spins lies 4.1 meV per Ti below parallel spins.", "The d or f electrons can settle in several states. Started with a U on them, they end 28 meV per atom lower than from the usual start, before B3LYP moves any atom, and that state is given. The U itself isn't in the result. In a magnetic alloy or element, B3LYP has several states of the d orbitals, and one of lower symmetry may lie below this one. In our tests in HSE06 one did in four of eight such metals, by 0.04 to 0.21 eV per atom. Opposed spins can themselves lower the symmetry and reach such a state, so the difference between the two orders may be off by as much.", "r²SCAN had relaxed the crystal to 15.66 Å³ per atom.", "Band gap (B3LYP): none, so it is a metal."], "on_the_method": {"caveats": ["The U itself isn't in the result. In a magnetic alloy or element, B3LYP has several states of the d orbitals, and one of lower symmetry may lie below this one. In our tests in HSE06 one did in four of eight such metals, by 0.04 to 0.21 eV per atom. Opposed spins can themselves lower the symmetry and reach such a state, so the difference between the two orders may be off by as much."]}}, "run_times": {"this_calculation": ["r²SCAN single point, 10 runs (8 atoms): from 3 s (256 k-points, light settings) to 17 s (686 k-points, spin-polarised) on 4 vCPUs (AMD EPYC), summing to 98 s.", "r²SCAN single point (16 atoms, 128 k-points, spin-polarised, light settings): 9 s on 16 vCPUs (AMD EPYC).", "r²SCAN relaxation (8 atoms, 500 k-points, spin-polarised, 4 steps): 6 s on 16 vCPUs (AMD EPYC).", "r²SCAN single point, 6 runs (spin-polarised, light settings): from 35 s (8 atoms, 256 k-points) to 69 s (16 atoms, 128 k-points) on 4 vCPUs (AMD EPYC), summing to 4.9 min.", "r²SCAN single point (16 atoms, 128 k-points, spin-polarised, light settings): 16 s on 16 vCPUs (AMD EPYC).", "B3LYP single point, 5 runs (8 atoms, 5×5×5 k-mesh, spin-polarised): 54 s to 8.4 min each on 16 vCPUs, summing to 16 min.", "B3LYP relaxation, 2 runs (8 atoms, 5×5×5 k-mesh, spin-polarised, 5 steps): 3.5 to 9.2 min each on 16 vCPUs.", "Together these used 8.1 vCPU-hours."]}}